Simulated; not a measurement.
{"formula": "Al4SiC4", "space_group": "P6_3mc", "property": "band gap under pressure", "method": {"name": "r²SCAN, from cells of slightly less and more volume with the shape and atoms relaxed, at 0 K", "program": "dft", "known_error": "In our tests of r²SCAN on nine mostly stiff crystals without moments, the gap's dE/d ln V was on average 1.0 eV from the measured one and its dE/dP 7 meV per GPa, though a soft crystal's error per GPa can be many times that."}, "notes": ["The remaining notes are on the crystal's structure and ground state.", "The gap in r²SCAN is typically 20 to 30% too narrow, by our tests."], "caution": "Some of these results are doubtful; see the notes after them.", "values": {"gap_slope_with_pressure_meV_per_GPa": -0.3, "gap_slope_with_log_volume_eV": 0.06, "least_direct_gap_slope_with_log_volume_eV": 0.1, "hydrostatic_bulk_modulus_GPa": 180}, "measured": ["The measured bulk modulus is 182 ± 10 GPa, with its pressure derivative fixed at 4, at room temperature, by x-ray diffraction under pressure, on a powder (Solozhenko and Kurakevych, Solid State Communications, 2005).", "Crystals usually soften as they warm, so a modulus that is measured at room temperature tends to lie below the true one at 0 K.", "Measured: bulk modulus 182 GPa (powder, 295 K, energy-dispersive synchrotron X-ray diffraction to 6 GPa)."], "structure": {"cell": {"a": 3.276, "c": 21.687}, "sites": [["Al", "2a", 0, 0, 0], ["Al", "2b", "1/3", "2/3", 0.0849], ["Al", "2b", "1/3", "2/3", 0.3035], ["Al", "2b", "1/3", "2/3", 0.8956], ["Si", "2a", 0, 0, 0.1858], ["C", "2a", 0, 0, 0.1], ["C", "2a", 0, 0, 0.3488], ["C", "2b", "1/3", "2/3", 0.2132], ["C", "2b", "1/3", "2/3", 0.9836]], "relaxed_in": "r²SCAN", "starting_structure": "a measured one from the Crystallography Open Database"}, "ground_state": {"method": "r²SCAN", "program": "dft", "energy_above_hull_meV_per_atom": 51, "band_gap_eV": 1.47, "magnetic_order": "none"}, "notes_on_the_results": {"notes": ["With 2% less and more volume (steps of 0.02 in ln V), and the shape and atoms relaxed, the pressure changes by +3.74 and −3.46 GPa, which is a bulk modulus of 180 GPa. Each 1% of volume changes a by 0.32% and c by 0.36%.", "The r²SCAN gap changes by −2 meV when squeezed and by 0 meV when stretched, so dE/d ln V is 0.06 eV and dE/dP is −0.3 meV per GPa. The two sides differ, so that slope is rough.", "The least direct gap changes by −3 meV when squeezed and by +1 meV when stretched, so its dE/d ln V is 0.10 eV and its dE/dP is −0.5 meV per GPa. The two sides differ, so that slope is rough.", "A slope of under 1 eV in the volume is within the method's error, so even its sign is unsure.", "The remaining notes are on the crystal's structure and ground state.", "Learned potentials relaxed some other structures of this formula and put them higher, and DFT didn't calculate them, so one may still be lower."]}, "run_times": {"this_property": ["r²SCAN relaxation in a fixed cell, 5 runs (18 atoms, 242 k-points): from 14 s (3 steps) to 31 s (5 steps) on 16 vCPUs, summing to 1.9 min.", "r²SCAN single point with band energies, 3 runs (18 atoms, 98 k-points, bands at 31 k-points): 17 to 22 s each on 4 vCPUs, summing to 60 s.", "Together these used 34 vCPU-minutes."]}}